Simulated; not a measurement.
{"formula": "Sc5ZrSn3", "space_group": "P6_3/mcm", "property": "Bader charges", "method": {"name": "r²SCAN, with Bader's analysis of the density", "program": "our DFT code", "known_error": "In our tests on over 100 crystals, our DFT code's and VASP's mean charges of an element differed by 0.01 e in the median, and by about 0.3 e at most, in perchlorates, where our DFT code's match a calculation with all the electrons."}, "notes": ["Sites are numbered by element in the order of the structure's list, and are given only where an element's atoms differ by 0.05 e or more.", "A Bader charge is not an oxidation state: in a salt it's usually smaller, and in an alloy it also counts how the atoms share the space.", "Our own script averages the atoms' charges, and gives any maximum of the density on a bond between two like atoms of a non-metal or metalloid to those atoms.", "Electrons between the atoms, as in an electride, count as an atom's unless the density has a maximum there.", "The values leave out spin–orbit coupling.", "The remaining notes are on the crystal's structure and ground state.", "r²SCAN can give a metal moments that are too large, or that the real one lacks, and can choose the wrong order."], "values": {"mean_charges_e": {"Sc": 1.2, "Zr": 0.55, "Sn": -2.18}, "charges_of_unlike_sites_e": {"Sc1": 1.1, "Sc2": 1.26}, "mean_basin_volumes_Å3": {"Sc": 14.0, "Zr": 21.0, "Sn": 37.0}}, "structure": {"cell": {"a": 8.721, "c": 6.127}, "sites": [["Sc", "4d", "1/3", "2/3", 0], ["Sc", "6g", 0.3323, 0, 0.25], ["Zr", "2b", 0, 0, 0], ["Sn", "6g", 0.6669, 0, 0.25]], "relaxed_in": "r²SCAN", "starting_structure": "a calculated one from the Alexandria database"}, "ground_state": {"method": "r²SCAN", "program": "our DFT code", "energy_above_hull_meV_per_atom": 48, "magnetic_order": "ferromagnetic"}, "run_times": {"this_property": ["Our DFT code, r²SCAN single point with Bader charges (18 atoms, 288 k-points, spin-polarised): 90 s on 16 vCPUs (Intel Xeon)."]}}